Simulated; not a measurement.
{"formula": "Mg2GeO4", "space_group": "Imma", "property": "point defect", "of": {"defect": "Sb on Ge's site"}, "method": {"name": "r²SCAN supercell at one k-point, searched from several starting structures in PBEsol, corrected for its size, and set against HSE06's band edges", "program": "VASP 6.6.1, with our DFT code for the band edges and the permittivity, and pydefect 0.10.1 for the correction"}, "notes": ["Charges from +1 to −1 were calculated, in a supercell of 84 atoms whose images lie 10.2 Å apart. There, at one mean-value k-point, away from Γ, VASP relaxed eleven defect structures with PBEsol, and then, with r²SCAN, the best at each charge that the defect held. A relaxation stops, often at its first step in the second functional, once it is predicted to gain under 4 meV more in the first or 8 meV in the second, and that gain is counted. One that runs out of steps may have up to 50 meV left. The size correction (after Kumagai and Oba) uses a static permittivity of 7.1 to 12.8 by axis.", "The remaining notes are on the crystal's structure and ground state.", "The gap in r²SCAN is typically 20 to 30% too narrow, by our tests."], "caution": "Some of these results are doubtful; see the notes after them.", "values": {"host_band_gap_eV": 4.93, "stable_charges": [1, 0], "further_charges_may_be_stable": true, "transition_levels": [{"charges": "+1/0", "above_valence_band_eV": null, "below_conduction_band_eV": null}], "formation_energy_with_fermi_level_at_valence_band_top_eV": {"+1": -2.88, "0": null, "-1": 6.06}, "formation_energy_with_fermi_level_in_mid_gap_eV": -0.42, "growth_for_these_energies": {"favours_the_defect": "most", "chemical_potentials_from_elements_at_0_K_eV": {"Sb": -0.48, "Ge": -1.45}, "in_equilibrium_with": ["the phases into which the crystal would decompose, in its place", "solid MgGeO₃ from the Materials Project", "solid Mg₁₄Ge₅O₂₄ from the Materials Project", "solid MgSb₂O₄ from the Materials Project", "solid MgSb₂O₆ from the Materials Project"]}, "unpaired_electrons": {"+1": 0, "0": 1}}, "structure": {"cell": {"a": 5.891, "b": 5.871, "c": 8.355}, "sites": [["Mg", "4c", 0.25, 0.25, 0.25], ["Mg", "4e", 0, 0.25, 0.6396], ["Ge", "4a", 0, 0, 0], ["O", "8h", 0, 0.0141, 0.2208], ["O", "8i", 0.2221, 0.25, 0.0007]], "relaxed_in": "r²SCAN", "starting_structure": "a guess, made by putting other elements into another crystal's structure, and relaxing or resizing it with learned potentials"}, "ground_state": {"method": "r²SCAN", "program": "our DFT code", "energy_above_hull_meV_per_atom": 52, "magnetic_order": "none"}, "notes_on_the_results": {"notes": ["Aligned by the mean electrostatic potential, HSE06's valence-band top lies 0.87 eV below r²SCAN's, and its conduction-band bottom 0.27 eV above r²SCAN's, whose gap is 3.78 eV with the supercell's settings. Unless it is said below, a deep level stays put while those edges move, so its depth changes by that edge's shift.", "It isn't known whether the defect can turn negative.", "At a charge of +1, it has 6 O at 1.94 to 2.01 Å, where Ge had 6 O at 1.85 to 1.97 Å. At a charge of 0 the defect has the localised electron. 33% of its orbital is on one Sb, with 59% in all on six O nearby. The Sb's 6 bonds to O, of 1.94 to 2.01 Å, lengthen by 0.12 Å.", "These energies put the crystal 34 meV per atom above its competing phases of other formulas, so it is taken as level with them, which narrows the chemical potentials' range or fixes them.", "The following capture's numbers are only for information, and aren't settled, since the energy of one of its two charges isn't. At a charge of 0 the defect can capture a hole from the valence-band top, which frees 3.94 eV. The atoms then move, by 1.4 amu^½ Å in mass-weighted distance, and give 1.46 eV to phonons, so the emission peaks at 2.48 eV. Of that relaxation, 0.41 eV is the correction for the cell's size, mostly for the ions' polarisation beyond it. The motion and its forces are only those within the cell. By the forces that set off that motion, the phonons' mean energy is 70 meV, and so the Huang–Rhys factor is 21. That makes the band 0.75 eV wide at half its height in the cold, and 0.81 eV at 300 K. The two states' parabolas cross 1.1 eV up, which is the classical barrier to capture without light. Any error in HSE06's gap passes into these energies.", "At a charge of 0 the electron is loosely trapped. In our tests such ones came out up to 1.1 eV deeper than in HSE06, so that charge's energy and levels aren't settled.", "These numbers aren't settled, and are only for information. With the Fermi level at the valence-band top, the formation energy came out at 1.06 eV at a charge of 0. A localised carrier's energy is from an orbital of the distorted cell without it, and moves with its band edge from r²SCAN to HSE06. Counted from the valence-band top, the runs put the level (+1/0) at 3.94 eV.", "O₂ is taken as no richer than at 1000 K and 1 bar, and all else is at 0 K. With the Fermi level less than 2.88 eV above the valence-band top its energy is below zero, so it would form until it had pushed the Fermi level back.", "Only the nearest neighbours are listed, so longer bonds may be left out. HSE06 often makes so wide a gap too narrow, by a few tenths of an eV or, in the widest, by over 2 eV, so levels may lie further from one edge or both than is given, and one just inside the true gap may be missed. The edges' error also passes into the formation energies of charged states, and of those with a shallow or localised carrier.", "The remaining notes are on the crystal's structure and ground state.", "The crystal lies 52 meV per atom above another structure of this formula, a measured one (COD 9010486) in space group Fd-3m."], "on_the_method": {"known_error": "Twenty donors' levels were 0.15 eV from measured ones on average, but the seven deeper than 0.1 eV were 0.4 off and the worst 1.4; formation energies were 0.5 eV off for Schottky and Frenkel pairs, nearly all in halides, and a like calculation of neutral oxygen vacancies was 0.8 eV off."}}, "run_times": {"this_property": ["Our DFT code, r²SCAN single point (14 atoms, 72 k-points): 4 s on 4 vCPUs (AMD EPYC).", "Our DFT code, HSE06 single point with band energies (14 atoms, 48 k-points, bands at 2 k-points): 36 s on 16 vCPUs (AMD EPYC).", "Our DFT code, r²SCAN single point with band energies (14 atoms, 5×5×5 k-mesh, bands at 4 k-points): 5 s on 4 vCPUs (AMD EPYC).", "Our DFT code, r²SCAN DFPT Γ-point phonons, permittivity and Born charges with their ground state (14 atoms, 72 k-points, further k-points of its own for the field's response): 20 s on 16 vCPUs (AMD EPYC).", "pydefect, finite-size charge corrections, 14 runs: 2 s each on 4 vCPUs (Intel Xeon), summing to 28 s.", "Its runs, timed or not, include those on the perfect crystal, and any on an element, but not those behind its hull of competing phases."]}}